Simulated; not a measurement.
{"formula": "BaGd2PtO5", "space_group": "P4/mbm", "property": "electric field gradients and quadrupole couplings", "method": {"name": "r²SCAN", "program": "dft", "known_error": "In our tests on 74 crystals, none a known magnet or with a U, 83 quadrupole couplings lay typically 10% from the measured ones, but small ones can be far off, and in four salts with nearly degenerate d orbitals Fe's Mössbauer splittings were mostly 1.6 to 3 times too large."}, "notes": ["The gradients are for atoms at rest. Vzz is the tensor's principal value of largest size. A coupling is the size of eQVzz/h, for the isotope's tabulated quadrupole moment Q (Stone, IAEA, INDC(NDS)-0833, 2021). A site's number counts its element's sites in the structure's order.", "Spin–orbit coupling is left out, which can move the gradients at and beside Gd and Pt. In our tests it moved some heavy elements' by next to nothing, and Bi's in Bi₂Se₃ by over half.", "The gradient at Gd is less sure than the known error says: in our tests on three metals, Gd's was 0.4 to 1.6 times the measured one.", "The gradients are those of the magnetic state, whose order, uneven filling of the orbitals or slight distortion can give a site a gradient or an asymmetry that the structure's symmetry forbids. Where it makes a site's atoms differ, the largest is given. An NQR line leaves out the hyperfine field of that order, which would split it.", "The remaining notes are on the crystal's structure and ground state.", "The gap in r²SCAN is typically 20 to 30% too narrow, by our tests.", "With spin–orbit coupling a gap in r²SCAN is usually too narrow, so it needn't be nearer the real one than the gap without.", "r²SCAN can choose the wrong magnetic order, or give one to a crystal that really has none."], "values": {"sites": {"Ba": {"Vzz_1e21_V_per_m2": -5.83, "asymmetry": 0.0, "isotope": "137Ba", "quadrupole_coupling_size_MHz": 33.2, "highest_NQR_line_MHz": 16.6}, "Gd": {"Vzz_1e21_V_per_m2": 10.7, "asymmetry": 0.0, "isotope": "155Gd", "quadrupole_coupling_size_MHz": 328, "highest_NQR_line_MHz": 164}, "Pt": {"Vzz_1e21_V_per_m2": null}, "O1": {"Vzz_1e21_V_per_m2": -0.94, "asymmetry": 0.0, "Vzz_axis": "along c", "isotope": "17O", "quadrupole_coupling_size_MHz": 0.582, "highest_NQR_line_MHz": 0.174}, "O2": {"Vzz_1e21_V_per_m2": 8.31, "asymmetry": 0.05, "Vzz_axis": "towards a neighbouring Pt", "isotope": "17O", "quadrupole_coupling_size_MHz": 5.15, "highest_NQR_line_MHz": 1.54}}}, "structure": {"cell": {"a": 6.627, "c": 5.905}, "sites": [["Ba", "2a", 0, 0, 0], ["Gd", "4h", 0.1743, 0.6743, 0.5], ["Pt", "2d", 0, 0.5, 0], ["O", "2b", 0, 0, 0.5], ["O", "8k", 0.3598, 0.8598, 0.2574]], "relaxed_in": "r²SCAN", "starting_structure": "a measured one from the Crystallography Open Database"}, "ground_state": {"method": "r²SCAN", "program": "dft", "energy_above_hull_meV_per_atom": 0, "magnetic_order": "antiferromagnetic"}, "notes_on_the_results": {"notes": ["In 10²¹ V/m², Vzz comes out as +15.4 (asymmetry 0.63) at Pt. That isn't given as a value, since it's what is left of large parts that cancel, on which our codes have disagreed.", "By Löwdin's projections, O1's p orbital along the axis of Vzz holds 1.69 electrons, and the two across it 1.65 each on average; O2's p orbital along the axis of Vzz holds 1.52 electrons, and the two across it 1.72 each on average. These counts move charge from anions to cations, so they compare only between sites with like neighbours, and to about 0.03 electron. In our tests an imbalance of under 0.2 electron followed the gradient poorly."]}, "run_times": {"this_property": ["r²SCAN single point with electric field gradients (18 atoms, 144 k-points, spin-polarised): 22 s on 16 vCPUs (AMD EPYC).", "r²SCAN single point (18 atoms, 144 k-points, spin-polarised): 46 s on 16 vCPUs (AMD EPYC).", "Together these used 18 vCPU-minutes."]}}